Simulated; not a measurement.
{"formula": "HfRuIrAl", "space_group": "F-43m", "property": "orbital make-up of the electronic states", "method": {"name": "r²SCAN, with Löwdin's projections of the states", "program": "our DFT code", "known_error": "In our tests on 61 crystals, our DFT code and VASP agreed within 0.05 eV on a centre and 1 point on a share nine times in ten, but another choice of orbitals often changes a share by 10 to 60% of itself, and typically moves a centre by 0.1 eV, or by 0.3 for an early metal's d and 0.7 for a metal's p."}, "notes": ["Our DFT code projects the states on free atoms' orbitals, made orthogonal by Löwdin's method, and our own script averages over energy, so counts and shares are approximate.", "A shell's centre is the mean energy of the middle 80% of its filled states, over all its element's atoms, and its marks are the means around their 10% and 90% points. Its count includes its share of the bonds, so a formally empty shell has one too.", "Energies are from the valence-band top, and states are counted down to −12 eV, or −17 for Hf 5d and Al 3p. A shell may have gaps between its marks, so its centre is a mean and needn't be a level. Weight in a distant band can pull a mark far out, and the centre too.", "The shares of the highest filled and the lowest empty state are means over any states that are degenerate with them. Those within 0.3 eV can differ, since a flatter band nearby can outweigh that state.", "The rest of the states lies in shells that aren't named, such as most elements' outer s, or in no orbital, as between the atoms. Most metals' empty p shells aren't projected on, so their neighbours' counts and shares take in part of that weight.", "The remaining notes are on the crystal's structure and ground state.", "The ground state's two gaps alone don't show whether spin–orbit coupling has inverted the bands.", "In an intermetallic compound, boride, carbide or silicide of a transition metal, the gap in r²SCAN can be too wide as well as too narrow."], "values": {"filled_shells": {"Hf 5d": {"electrons_per_atom": 2.9, "centre_eV": -3.69, "lower_mark_eV": -6.4, "upper_mark_eV": -1.4}, "Ru 4d": {"electrons_per_atom": 7.5, "centre_eV": -2.78, "lower_mark_eV": -5.1, "upper_mark_eV": -1.4}, "Ir 5d": {"electrons_per_atom": 8.0, "centre_eV": -3.73, "lower_mark_eV": -5.4, "upper_mark_eV": -1.9}, "Al 3p": {"electrons_per_atom": 2.2, "centre_eV": -4.15, "lower_mark_eV": -6.6, "upper_mark_eV": -1.3}}, "shares_within_0.3_eV_of_the_valence_band_top_percent": {"Hf 5d": 48, "Ru 4d": 22, "Ir 5d": 15, "Al 3p": 3, "the rest": 11}, "shares_within_0.3_eV_of_the_conduction_band_bottom_percent": {"Ru 4d": 50, "Ir 5d": 35, "Hf 5d": 7, "Al 3p": 6, "the rest": 2}, "shares_of_the_highest_filled_state_percent": {"Hf 5d": 54, "Ru 4d": 19, "Ir 5d": 13, "the rest": 13}, "shares_of_the_lowest_empty_state_percent": {"Ru 4d": 62, "Ir 5d": 38}}, "structure": {"cell": {"a": 6.249}, "sites": [["Hf", "4a", 0, 0, 0], ["Ru", "4c", 0.25, 0.25, 0.25], ["Ir", "4d", 0.75, 0.75, 0.75], ["Al", "4b", 0.5, 0.5, 0.5]], "relaxed_in": "r²SCAN", "starting_structure": "a calculated one from the Alexandria database"}, "ground_state": {"method": "r²SCAN", "program": "our DFT code", "energy_above_hull_meV_per_atom": 0, "magnetic_order": "none"}, "notes_on_the_results": {"notes": ["These states are calculated without spin–orbit coupling, which would split Hf 5d and Ir 5d, and could mix or swap the make-up of the band edges."]}, "run_times": {"this_property": ["Our DFT code, r²SCAN single point with density of states (4 atoms, 8×8×8 k-mesh, 15×15×15 k-mesh for the density of states): 11 s on 4 vCPUs (AMD EPYC)."]}}